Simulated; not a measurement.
{"formula": "MnCoGe", "space_group": "Pnma", "property": "magnetic moments under pressure", "method": {"name": "r²SCAN, from cells of slightly less and more volume with the shape and atoms relaxed, at 0 K", "program": "dft", "known_error": "In our tests of r²SCAN on three strongly magnetic metals, the net moment's fall with pressure was within 12% of the measured one in two of them, but three times too small in YFe₂, and in 29 crystals whose d ln m/d ln V was 1 or more, another meta-GGA found no magnetic order in half, and typically differed by a factor of two in the rest."}, "notes": ["r²SCAN can give V, Cr or Mn moments that are too large, or that the real metal lacks, and may then make it far too soft. In one test, on ten metals in which a third or more of the atoms were of those elements and had at least 1 μB, three bulk moduli were 24 to 43% below the measured ones, and the rest within 18%.", "The remaining notes are on the crystal's structure and ground state.", "A real form can lie above another if it is made at high pressure or temperature. DFT can also misrank two forms, as r²SCAN puts rutile above anatase, and hcp Co above bcc.", "r²SCAN puts the magnetic metals Cr, Fe and Co too low in energy beside many of their compounds, so one that has been made can seem unstable, most of all where that element is among its competing phases.", "r²SCAN can give a metal moments that are too large, or that the real one lacks, and can choose the wrong order.", "r²SCAN's large moments on Mn made several metals' volumes over 5% too large in our tests."], "structure": {"cell": {"a": 5.903, "b": 3.827, "c": 6.891}, "sites": [["Mn", "4c", 0.0148, 0.25, 0.194], ["Co", "4c", 0.161, 0.25, 0.558], ["Ge", "4c", 0.2707, 0.25, 0.882]], "relaxed_in": "r²SCAN", "starting_structure": "a calculated one from the Materials Project"}, "values": {"log_moment_slope_with_log_volume": 0.23, "hydrostatic_bulk_modulus_GPa": 145}, "ground_state": {"method": "r²SCAN", "program": "dft", "energy_above_hull_meV_per_atom": 21, "magnetic_order": "ferromagnetic"}, "notes_on_the_results": {"notes": ["With 2% less and more volume (steps of 0.02 in ln V), and the shape and atoms relaxed, in the same magnetic order, the pressure changes by +3.07 and −2.75 GPa, which is a bulk modulus of 145 GPa. Each 1% of volume changes a by 0.56%, b by 0.33% and c by 0.11%.", "The integral of the spin density's size, which is 1.59 μB per atom, changes by −0.45% when squeezed and by +0.47% when stretched, so d ln m/d ln V is 0.23. The net moment changes by −0.004 and +0.007 μB per formula unit.", "The remaining notes are on the crystal's structure and ground state.", "The crystal lies 21 meV per atom above another structure of this formula, one built by analogy with a form of MnRhGe, in space group Ima2."]}, "run_times": {"this_property": ["r²SCAN relaxation in a fixed cell, 6 runs (12 atoms, 540 k-points, spin-polarised): from 69 s (1 step) to 4.4 min (5 steps) on 16 vCPUs, summing to 20 min."]}}